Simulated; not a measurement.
{"formula": "CsCuInCl6", "space_group": "C2", "property": "relaxed structure and formation energy", "method": {"name": "r²SCAN+rVV10", "program": "dft"}, "notes": ["A learned potential took the relaxation's first steps, and DFT finished it. No distortion of lower symmetry was looked for, except any that an order of spins or orbitals brings, so the crystal may be unstable against one.", "The hull is built from a list of measured and predicted phases of these elements, in the same method. Most of those were relaxed by a learned potential and then loosely by DFT, which in a few left the potential's cell as it was.", "In our tests the cohesive energies of 22 transition metals missed by 0.4 eV per atom on average, and a compound carries its elements' errors in proportion.", "A label such as Cl1 counts that element's sites, in the structure's order.", "The formation energy is relative to bcc Cs, fcc Cu, fcc In and Cl₂ molecules.", "Our list of phases has no other structure of this formula, so none was compared.", "Without a U, the gap in r²SCAN+rVV10 of a compound with moments on an open d shell can be several times too narrow.", "r²SCAN+rVV10 can choose the wrong magnetic order, or give one to a crystal that really has none."], "caution": "Some of these results are doubtful; see the notes after them.", "structure": {"cell": {"a": 6.729, "b": 10.6, "c": 7.775, "beta": 95.23}, "sites": [["Cs", "2a", 0, 0, 0], ["Cu", "2b", 0, 0.7034, 0.5], ["In", "2b", 0, 0.3573, 0.5], ["Cl", "4c", 0.129, 0.5481, 0.6814], ["Cl", "4c", 0.18, 0.2197, 0.7146], ["Cl", "4c", 0.1821, 0.854, 0.6594]], "relaxed_in": "r²SCAN+rVV10", "before_relaxation": {"source": "a calculated one from the Alexandria database", "space_group": "C2", "cell": {"a": 7.088, "b": 10.798, "c": 7.776, "beta": 96.58}, "sites": [["Cs", "2a", 0, 0, 0], ["Cu", "2b", 0, 0.7068, 0.5], ["In", "2b", 0, 0.3603, 0.5], ["Cl", "4c", 0.1112, 0.5529, 0.6891], ["Cl", "4c", 0.1717, 0.2298, 0.7251], ["Cl", "4c", 0.1869, 0.8544, 0.6528]]}}, "values": {"formation_energy_eV_per_atom": -1.44, "energy_above_hull_meV_per_atom": 51, "cohesive_energy_eV_per_atom": 3.15, "band_gap_eV": 1.2, "gap_is_direct": false, "least_direct_gap_eV": 1.22, "density_g_per_cm3": 3.15, "volume_Å3_per_atom": 30.68, "magnetic_order": "ferromagnetic", "kind_of_order_is_decided_in_this_method": false, "net_moment_μB_per_formula_unit": 1.0, "dimensions_of_bonding": 3, "is_polar": true, "nearest_neighbours_Å": {"Cu–Cl": 2.29, "In–Cl": 2.45, "Cs–Cl": 3.39}, "neighbours": {"Cs": "8 Cl (4 at 3.39, 2 at 3.51 and 2 at 4.19 Å) [2 more Cl at 4.96 Å]", "Cu": "6 Cl (2 at 2.29, 2 at 2.30 and 2 at 2.85 Å) [CuCl₆ octahedron, uneven bonds, angles 83 to 98°]", "In": "6 Cl (2 at 2.45 and 4 at 2.57 Å) [InCl₆ octahedron, angles 76 to 107°]", "Cl1": "1 Cu at 2.29 Å, 1 In at 2.57 Å (Cu–Cl–In 98°) and 1 Cs at 3.39 Å", "Cl2": "1 In at 2.45 Å, 1 Cu at 2.85 Å (In–Cl–Cu 89°) and 2 Cs at 3.51 and 4.19 Å", "Cl3": "1 Cu at 2.30 Å, 1 In at 2.57 Å (Cu–Cl–In 100°) and 1 Cs at 3.39 Å"}, "shortest_distances_of_other_pairs_Å": {"Cu–In": 3.67}, "lowest_mixture_of_other_formulas": [{"formula": "Cs3In2Cl9", "space_group": "R-3c", "share_of_atoms": 0.518, "formation_energy_eV_per_atom": -1.942, "structure_is_from": "the Materials Project"}, {"formula": "CuCl2", "space_group": "C2/m", "share_of_atoms": 0.333, "formation_energy_eV_per_atom": -0.804, "structure_is_from": "the Materials Project"}, {"formula": "InCl3", "space_group": "C2/m", "share_of_atoms": 0.148, "formation_energy_eV_per_atom": -1.461, "structure_is_by_analogy": true}], "energy_above_that_mixture_meV_per_atom": 51}, "notes_on_the_results": {"notes": ["Another state ties with parallel spins, which are shown by convention.", "The lowest orders that were compared lie within 1 meV per magnetic atom of each other, so in this method the crystal would order only below about 10 K, if at all, unless other pairs of spins couple more strongly.", "Through its 6 Cl, Cu shares edges with 3 In. Through its 6 Cl, In shares edges with 3 Cu. That count leaves out Cs.", "The magnetic order is undecided, since the lowest states are too close to rank with confidence.", "The band gap is indirect, from the zone-boundary point k = (0, 0, 0.5) to a point near k = (0, 0.67, 0.5). Both edges of the gap belong to the minority spin. The least direct gap within one spin lies at a point near k = (0, 0.62, 0.5). Here k is in the reciprocal axes of the conventional cell."], "on_the_method": {"known_error": "On compounds with a large volume per atom in our tests, it missed measured formation enthalpies by 0.06 eV per atom and volumes by 1.7% on average. Its competing phases and elements may have used any of our builds. Put on one zero, their energies agreed within 0.13 meV per atom in nine of ten, but about one magnetic run in fifty ended in another state."}}, "run_times": {"relaxation_and_ground_state": ["The learned potential PET-MAD, first guess at the structure, which DFT may not use (9 atoms): 9 s on 4 vCPUs (AMD EPYC).", "r²SCAN+rVV10 single point, 6 runs (9 atoms): from 6 s (45 k-points, light settings) to 21 s (48 k-points, spin-polarised, light settings) on 4 vCPUs, summing to 69 s.", "r²SCAN+rVV10 single point, 8 runs (spin-polarised): from 6 s (18 atoms, 24 k-points, light settings) to 43 s (18 atoms, 98 k-points) on 16 vCPUs, summing to 2.3 min.", "r²SCAN+rVV10 relaxation (9 atoms, 45 k-points, spin-polarised, 6 steps): 18 s on 16 vCPUs (Intel Xeon).", "r²SCAN+rVV10 single point with band energies, 3 runs (9 atoms, 196 k-points, spin-polarised): from 30 s (bands at 36 k-points) to 34 s (bands at 84 k-points) on 16 vCPUs (Intel Xeon), summing to 94 s.", "Together these used 71 vCPU-minutes."]}}